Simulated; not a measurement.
{"formula": "Mn6TaO12", "space_group": "R-3", "property": "magnetic moments under pressure", "method": {"name": "r²SCAN+U (U = 1.7 eV on Mn), from cells of slightly less and more volume with the shape and atoms relaxed, at 0 K", "program": "dft", "known_error": "In our tests of r²SCAN on three strongly magnetic metals, the net moment's fall with pressure was within 12% of the measured one in two of them, but three times too small in YFe₂, and in 29 crystals whose d ln m/d ln V was 1 or more, another meta-GGA found no magnetic order in half, and typically differed by a factor of two in the rest."}, "notes": ["The values leave out spin–orbit coupling.", "The remaining notes are on the crystal's structure and ground state.", "r²SCAN+U can choose the wrong magnetic order, or give one to a crystal that really has none.", "With a U, an order of the d orbitals can distort a crystal far more than it really does."], "caution": "Some of these results are doubtful; see the notes after them.", "values": {"hydrostatic_bulk_modulus_GPa": 136}, "structure": {"cell": {"a": 8.824, "c": 17.951}, "sites": [["Mn", "18f", 0.0072, 0.7689, 0.4328], ["Mn", "18f", 0.0583, 0.8025, 0.9077], ["Ta", "6c", 0, 0, 0.2761], ["O", "18f", 0.0027, 0.1892, 0.67], ["O", "18f", 0.0145, 0.2362, 0.4557], ["O", "18f", 0.0461, 0.8445, 0.0743], ["O", "18f", 0.0548, 0.8484, 0.7921]], "relaxed_in": "r²SCAN+U (U = 1.7 eV on Mn)", "starting_structure": "a calculated one from the Alexandria database"}, "ground_state": {"method": "r²SCAN+U", "program": "dft", "energy_above_hull_meV_per_atom": 65, "magnetic_order": "ferromagnetic", "kind_of_order_is_decided_in_this_method": false}, "notes_on_the_results": {"notes": ["With 2% less and more volume (steps of 0.02 in ln V), and the shape and atoms relaxed, in the same magnetic order, the pressure changes by +2.96 and −2.49 GPa, which is a bulk modulus of 136 GPa. Each 1% of volume changes a by 0.24% and c by 0.53%.", "The integral of the spin density's size, which is 1.30 μB per atom, changes by −0.43% when squeezed and by +0.39% when stretched, so d ln m/d ln V is 0.21. The net moment doesn't change.", "Its elastic constants didn't settle whether the structure is mechanically stable, and these results are for it with its symmetry kept.", "The remaining notes are on the crystal's structure and ground state.", "The crystal's relaxation began in space group R-3 with 19 atoms in the primitive cell, and didn't keep that symmetry.", "The ground state's Fermi level lies about 0.2 eV below a gap of about 0.6 eV, with 2 holes between them for every 38 atoms.", "The crystal comes out as a metal with its U, which suits insulators: a U favours moments, and an order of charges or orbitals that would open a gap can be missed."]}, "run_times": {"this_property": ["r²SCAN+U relaxation in a fixed cell, 7 runs (76 atoms, 196 k-points, spin-polarised): from 3.9 min (1 step) to 15 min (7 steps) on 16 vCPUs (AMD EPYC), summing to 71 min."]}}